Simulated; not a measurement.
{"formula": "Y3Ge4", "space_group": "Cmcm", "property": "surface energy and work function", "of": {"face": "(1 0 0)", "termination": "Y3Ge4, with Y3Ge4 at 2.04 Å beneath it as cut"}, "method": {"name": "r²SCAN on a slab", "program": "dft", "known_error": "In our r²SCAN tests, work functions were 0.2 eV too low on average and up to 0.7 (37 faces of 16 crystals), and five elements' mean surface energies within 21% of measurement; compounds' are untested."}, "notes": ["The surface stress is rough: in our test on one face of a metal, it went from 0.8 to 1.9 N/m with the mesh and the thickness.", "The cut breaks 23.6 Y–Ge (2.97 to 3.17 Å), 5.3 Ge–Ge (2.87 Å) and 5.3 Y–Y (3.77 Å) bonds per nm², for the two new faces together.", "The slab is bare and stoichiometric. A learned potential (PET-OMat) chose its cut and starting positions, from which r²SCAN relaxed it. A reconstruction may have been missed, and no other thickness was tried."], "values": {"surface_energy_J_per_m2": 1.26, "work_function_eV": 3.48, "tensile_surface_stress_averaged_over_directions_N_per_m": -0.1, "outer_atoms_move_out_from_slab_middle_A": {"Ge": {"least": -0.12, "greatest": 0.13}, "Y": {"least": -0.26, "greatest": -0.07}}}, "structure": {"cell": {"a": 4.075, "b": 10.672, "c": 14.267}, "sites": [["Y", "4c", 0, 0.0461, 0.25], ["Y", "8f", 0, 0.3309, 0.0965], ["Ge", "4a", 0, 0, 0], ["Ge", "4c", 0, 0.7731, 0.25], ["Ge", "8f", 0, 0.3797, 0.6091]], "relaxed_in": "r²SCAN", "starting_structure": "a calculated one from the Materials Project", "slab": {"atoms": 70, "thickness_A": 10.2, "surface_cell": {"a": 10.67, "b": 14.27, "gamma": 90.0}}}, "ground_state": {"method": "r²SCAN", "program": "dft", "energy_above_hull_meV_per_atom": 0, "magnetic_order": "none"}, "notes_on_the_results": {"notes": ["Relaxing forms new Y–Ge bonds of 2.91 Å in place of severed ones."]}, "run_times": {"this_property": ["The learned potential PET-OMat, screening and relaxations of candidate slabs, 3 runs (at most 112 atoms): from 43 s (1 face) to 8.3 min (14 faces) on 16 vCPUs (AMD EPYC), summing to 9.9 min.", "r²SCAN relaxation in a fixed cell, 4 runs (cell with vacuum): from 2.3 min (28 atoms, 35 k-points, 7 steps) to 29 min (70 atoms, 12 k-points, 12 steps) on 16 vCPUs, summing to 42 min.", "r²SCAN single point, 8 runs: from 31 s (14 atoms, 728 k-points) to 11 min (70 atoms, 24 k-points, cell with vacuum) on 16 vCPUs (AMD EPYC), summing to 19 min.", "Together these used 19 vCPU-hours.", "These runs were for 4 cuts of its faces together."]}}